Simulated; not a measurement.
{"formula": "TiNi4Zn5", "space_group": "P4/mmm", "property": "relaxed structure and formation energy", "method": {"name": "r²SCAN", "program": "dft", "known_error": "On alloys and other crystals with few anions or none in our tests, it missed measured formation enthalpies by 0.05 eV per atom and volumes by 1.5% on average. Its competing phases and elements may have used any of our builds. Put on one zero, their energies agreed within 0.13 meV per atom in nine of ten, but about one magnetic run in fifty ended in another state."}, "notes": ["The hull is built from a list of measured and predicted phases of these elements, in the same method. Most of those were relaxed by a learned potential and then loosely by DFT, which in a few left the potential's cell as it was.", "In our tests the cohesive energies of 22 transition metals missed by 0.4 eV per atom on average, and a compound carries its elements' errors in proportion.", "The states at the Fermi level are averaged over about 0.1 eV.", "A label such as Ni1 counts that element's sites, in the structure's order.", "The formation energy is relative to ω-Ti (lower in r²SCAN than its usual form), ferromagnetic fcc Ni and hcp Zn.", "Our list of phases has no other structure of this formula, so none was compared.", "r²SCAN can give a metal moments that are too large, or that the real one lacks, and can choose the wrong order."], "caution": "Some of these results are doubtful; see the notes after them.", "structure": {"cell": {"a": 2.756, "c": 16.217}, "sites": [["Ti", "1a", 0, 0, 0], ["Ni", "2g", 0, 0, 0.2176], ["Ni", "2g", 0, 0, 0.4059], ["Zn", "1d", 0.5, 0.5, 0.5], ["Zn", "2h", 0.5, 0.5, 0.1227], ["Zn", "2h", 0.5, 0.5, 0.3114]], "relaxed_in": "r²SCAN", "before_relaxation": {"source": "a calculated one from the Alexandria database", "space_group": "P4/mmm", "cell": {"a": 2.916, "c": 15.054}, "sites": [["Ti", "1a", 0, 0, 0], ["Ni", "2g", 0, 0, 0.2168], ["Ni", "2g", 0, 0, 0.4053], ["Zn", "1d", 0.5, 0.5, 0.5], ["Zn", "2h", 0.5, 0.5, 0.1221], ["Zn", "2h", 0.5, 0.5, 0.3105]]}}, "values": {"formation_energy_eV_per_atom": -0.24, "energy_above_hull_meV_per_atom": 58, "cohesive_energy_eV_per_atom": 3.31, "band_gap_eV": 0.0, "states_at_fermi_level_per_eV_per_atom": 0.44, "unenhanced_sommerfeld_coefficient_mJ_per_K2_per_mol_of_atoms": 1.04, "density_g_per_cm3": 8.22, "volume_Å3_per_atom": 12.31, "magnetic_order": "antiferromagnetic", "kind_of_order_is_decided_in_this_method": false, "net_moment_μB_per_formula_unit": 0.0, "dimensions_of_bonding": 3, "is_polar": false, "nearest_neighbours_Å": {"Ni–Zn": 2.47, "Ti–Ti": 2.76}, "neighbours": {"Ti": "4 Ti at 2.76 Å and 8 Zn at 2.79 Å [cuboctahedron]", "Ni1": "8 Zn (4 at 2.47 and 4 at 2.48 Å) and 4 Ni at 2.76 Å", "Ni2": "8 Zn (4 at 2.47 and 4 at 2.48 Å) and 4 Ni at 2.76 Å", "Zn1": "8 Ni at 2.47 Å and 4 Zn at 2.76 Å", "Zn2": "4 Ni at 2.48 Å, 4 Zn at 2.76 Å and 4 Ti at 2.79 Å", "Zn3": "8 Ni (4 at 2.47 and 4 at 2.48 Å) and 4 Zn at 2.76 Å"}, "shortest_distances_of_other_pairs_Å": {"Ti–Ni": 3.53}, "lowest_mixture_of_other_formulas": [{"formula": "Ni16Zn53", "space_group": "Cmce", "share_of_atoms": 0.6, "formation_energy_eV_per_atom": -0.201, "structure_is_from": "the Materials Project"}, {"formula": "TiNi3", "space_group": "P6_3/mmc", "share_of_atoms": 0.243, "formation_energy_eV_per_atom": -0.465, "structure_is_from": "the Materials Project"}, {"formula": "TiNi2Zn", "space_group": "Fm-3m", "share_of_atoms": 0.157, "formation_energy_eV_per_atom": -0.41, "structure_is_from": "the Materials Project"}], "energy_above_that_mixture_meV_per_atom": 58}, "notes_on_the_results": {"notes": ["DFT reaches this structure both by itself and after a learned potential has taken the relaxation's first steps. No distortion of lower symmetry was looked for, except any that an order of spins or orbitals brings, so the crystal may be unstable against one.", "The magnetic order is undecided, since the lowest states are too close to rank with confidence."]}, "run_times": {"relaxation_and_ground_state": ["The learned potential PET-OMat, first guess at the structure, which DFT may not use (10 atoms): 8 s on 4 vCPUs (AMD EPYC).", "r²SCAN single point, 10 runs (10 atoms): from 13 s (72 k-points, spin-polarised) to 42 s (676 k-points, spin-polarised) on 4 vCPUs, summing to 3.9 min.", "r²SCAN single point, 14 runs (spin-polarised): from 10 s (20 atoms, 144 k-points, light settings) to 1.9 min (40 atoms, 256 k-points) on 16 vCPUs, summing to 7.8 min.", "r²SCAN relaxation, 6 runs (spin-polarised): from 19 s (10 atoms, 392 k-points, 6 steps) to 2.6 min (40 atoms, 256 k-points, 5 steps) on 16 vCPUs (AMD EPYC), summing to 5.0 min.", "r²SCAN relaxation (10 atoms, 128 k-points, spin-polarised, 4 steps): 24 s on 4 vCPUs (Intel Xeon).", "r²SCAN single point (20 atoms, 200 k-points, spin-polarised, light settings): 81 s on 16 vCPUs (Intel Xeon).", "r²SCAN single point with band energies (20 atoms, 512 k-points, bands at 150 k-points, spin-polarised): 77 s on 16 vCPUs (Intel Xeon).", "Together these used 4.4 vCPU-hours."]}}